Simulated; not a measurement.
{"formula": "AgPtO2", "space_group": "P2/m", "property": "phonon spectrum", "method": {"name": "harmonic phonons by finite displacements in r²SCAN", "program": "The DFT code for the forces and phonopy 4.13 for the interpolation, with our own scripts for the force constants and sums", "known_error": "In our tests of r²SCAN on insulators without moments, the highest optical frequency at Γ, without any longitudinal shift, was typically 1.3% from the measured one (91 crystals) and the entropy at 298 K 1.2% (62), with nine in ten within about 6 and 4%, but one soft polar mode was 30% too low."}, "notes": ["The force constants are from frozen waves at 12 distinct wavevectors, on a superlattice that is at least 12 Å across.", "The LO–TO splitting is from Born charges and ε∞ found by perturbation theory with r²SCAN.", "The optical frequencies at Γ are without the shift of the longitudinal modes.", "The sums over the modes are given whether or not the crystal survives to each temperature, and leave out anharmonicity and thermal expansion.", "An instability between the calculated wavevectors could be missed, as could a weak one to a uniform strain.", "The Debye temperature is that of a Debye spectrum with the same mean frequency, and can lie far from the usual one, which rests on the sound waves.", "Wavevectors q are in the reciprocal axes of the conventional cell.", "The values leave out spin–orbit coupling.", "The remaining notes are on the crystal's structure and ground state.", "r²SCAN puts Cu's and Ag's filled d levels too high, so such a compound's gap is typically 0.8 to 1.5 eV too narrow, and can close."], "caution": "Some of these results are doubtful; see the notes after them.", "values": {"has_imaginary_modes": false, "highest_frequency_cm-1": 665, "optical_frequencies_at_gamma_cm-1": [39, 42, 60, 65, 96, 128, 136, 217, 227, 249, 370, 407, 495, 538, 550, 552, 589, 620, 625, 642, 643], "highest_longitudinal_frequency_at_gamma_cm-1": 665, "frequencies_at_zone_boundary_cm-1": {"q = (1/2, 0, 0)": [25, 30, 40, 49, 60, 68, 75, 118, 124, 136, 178, 202, 260, 399, 421, 464, 538, 545, 556, 592, 621, 625, 642, 643], "q = (0, 1/2, 0)": [28, 55, 75, 80, 90, 119, 149, 166, 169, 174, 236, 270, 329, 380, 405, 439, 496, 535, 573, 578, 581, 606, 625, 645], "q = (1/2, 0, 1/2)": [28, 39, 51, 54, 62, 66, 73, 105, 134, 139, 150, 211, 324, 357, 408, 478, 543, 546, 572, 587, 599, 616, 640, 656], "q = (1/2, 1/2, 0)": [33, 59, 67, 76, 90, 140, 153, 166, 169, 179, 236, 278, 331, 336, 381, 486, 513, 528, 537, 563, 607, 620, 626, 645], "q = (0, 0, 1/2)": [36, 41, 44, 55, 57, 58, 63, 101, 143, 150, 153, 199, 329, 346, 411, 483, 543, 545, 571, 586, 610, 610, 644, 656], "q = (0, 1/2, 1/2)": [46, 47, 76, 76, 98, 137, 153, 172, 172, 182, 241, 260, 272, 390, 425, 450, 507, 546, 569, 585, 591, 596, 615, 648], "q = (1/2, 1/2, 1/2)": [47, 50, 70, 80, 96, 144, 150, 169, 173, 179, 242, 259, 272, 369, 425, 466, 503, 560, 570, 580, 592, 596, 599, 648]}, "dispersion_cm-1": {"(ζ, 0, 0)": {"ζ = 0": [0, 0, 0, 39, 42, 65, 69, 100, 128, 136, 217, 230, 249, 370, 408, 496, 538, 550, 552, 589, 625, 636, 642, 643], "ζ = 1/8*": [8, 13, 31, 39, 42, 64, 71, 100, 128, 134, 214, 225, 252, 374, 408, 493, 538, 549, 553, 589, 625, 634, 641, 644], "ζ = 1/4*": [16, 23, 41, 42, 54, 63, 76, 104, 126, 128, 207, 212, 256, 384, 411, 484, 538, 547, 555, 590, 625, 629, 641, 644], "ζ = 3/8*": [22, 29, 40, 46, 61, 64, 77, 120, 123, 125, 192, 203, 259, 395, 416, 471, 538, 545, 556, 591, 624, 625, 641, 644], "ζ = 1/2": [25, 30, 40, 49, 60, 68, 75, 118, 124, 136, 178, 202, 260, 399, 421, 464, 538, 545, 556, 592, 621, 625, 642, 643]}, "(0, ζ, 0)": {"ζ = 0": [0, 0, 0, 39, 44, 59, 66, 96, 132, 136, 217, 227, 249, 370, 407, 495, 538, 552, 576, 589, 620, 642, 643, 655], "ζ = 1/8*": [11, 26, 44, 48, 59, 59, 90, 97, 135, 151, 215, 222, 272, 380, 396, 484, 534, 546, 564, 602, 613, 636, 639, 660], "ζ = 1/4": [31, 44, 63, 63, 71, 79, 105, 134, 157, 197, 206, 211, 321, 369, 403, 454, 519, 533, 558, 597, 609, 625, 631, 660], "ζ = 3/8*": [29, 54, 72, 78, 81, 112, 129, 143, 187, 196, 214, 247, 341, 364, 421, 428, 503, 531, 565, 580, 598, 616, 623, 653], "ζ = 1/2": [28, 55, 75, 80, 90, 119, 149, 166, 169, 174, 236, 270, 329, 380, 405, 439, 496, 535, 573, 578, 581, 606, 625, 645]}, "(0, 0, ζ)": {"ζ = 0": [0, 0, 0, 42, 42, 62, 65, 97, 128, 138, 218, 227, 249, 370, 414, 497, 538, 550, 552, 589, 625, 626, 643, 665], "ζ = 1/8*": [13, 15, 33, 42, 46, 62, 64, 92, 125, 138, 213, 223, 259, 370, 413, 495, 538, 549, 554, 591, 621, 625, 643, 664], "ζ = 1/4*": [25, 28, 43, 45, 57, 63, 68, 90, 118, 139, 200, 213, 283, 368, 411, 490, 540, 548, 557, 596, 610, 622, 644, 661], "ζ = 3/8*": [35, 35, 46, 53, 56, 60, 63, 107, 120, 142, 179, 203, 310, 358, 410, 485, 542, 546, 564, 596, 602, 617, 644, 657], "ζ = 1/2": [36, 41, 44, 55, 57, 58, 63, 101, 143, 150, 153, 199, 329, 346, 411, 483, 543, 545, 571, 586, 610, 610, 644, 656]}}, "density_of_states": {"bin_width_cm-1": 40, "percent_of_modes": [4, 18, 6, 9, 8, 5, 2, 2, 2, 4, 4, 3, 3, 8, 8, 10, 5]}, "mean_frequency_cm-1": 318, "mean_frequency_by_element_cm-1": {"Ag": 94, "Pt": 176, "O": 501}, "debye_temperature_of_the_mean_frequency_K": 611, "widest_gap_cm-1": 0, "zero_point_energy_meV_per_atom": 59.2, "vibrational_free_energy_meV_per_atom": {"50 K": 58, "100 K": 55, "200 K": 39, "298 K": 16, "600 K": -92, "1000 K": -291}, "vibrational_entropy_J_per_K_mol_atoms": {"50 K": 4.3, "100 K": 10.0, "200 K": 19.1, "298 K": 26.3, "600 K": 41.5, "1000 K": 53.7}, "isochoric_heat_capacity_J_per_K_mol_atoms": {"50 K": 6.2, "100 K": 10.4, "200 K": 16.1, "298 K": 19.6, "600 K": 23.3, "1000 K": 24.3}, "isochoric_specific_heat_at_298_K_J_per_g_K": 0.234, "mean_on_site_force_constant_N_per_m": {"Ag": 94, "Pt": 529, "O": 255}, "rms_displacement_along_one_axis_at_298_K_Å": null, "rms_displacement_along_one_axis_at_0_K_Å": null, "rms_displacement_by_axis_at_298_K_Å": null}, "structure": {"cell": {"a": 6.244, "b": 3.091, "c": 6.358, "beta": 117.71}, "sites": [["Ag", "1a", 0, 0, 0], ["Ag", "1c", 0, 0, 0.5], ["Pt", "1d", 0.5, 0, 0], ["Pt", "1h", 0.5, 0.5, 0.5], ["O", "2m", 0.2666, 0, 0.3667], ["O", "2n", 0.4119, 0.5, 0.769]], "relaxed_in": "r²SCAN", "starting_structure": "a calculated one from the Materials Project"}, "ground_state": {"method": "r²SCAN", "program": "dft", "energy_above_hull_meV_per_atom": 23, "magnetic_order": "none"}, "notes_on_the_results": {"notes": ["No mode is imaginary at the wavevectors that were calculated. Between them the interpolation dips to 4i cm⁻¹ in a few modes, which is probably its own error.", "The zone's boundary is listed only where a wave doubles the cell. The softest mode there has 87% of its kinetic energy on Pt and 13% on O, and moves the atoms mostly along b.", "The spectrum has no gap wider than 6 cm⁻¹.", "The displacements are unsettled and may be far off, and the sums at 50 to 200 K are less sure than the rest, since they rest on the longest waves, which the interpolation makes too soft.", "The dispersion's lines are in the reciprocal axes of the conventional cell, and run from Γ up to the wave that doubles the primitive cell. A point with * is interpolated, which is least sure for the lowest branches, and can make a real mode imaginary. At ζ = 0 the longitudinal modes have their shift for that direction. Here the interpolation may well make the lowest modes too soft.", "The remaining notes are on the crystal's structure and ground state.", "Learned potentials relaxed some other structures of this formula and put them higher, and DFT didn't calculate them, so one may still be lower."]}, "run_times": {"this_property": ["r²SCAN single point (8 atoms, 512 k-points): 20 s on 4 vCPUs (Intel Xeon).", "r²SCAN single point, 107 runs: from 6 s (8 atoms, 512 k-points) to 2.3 min (32 atoms, 128 k-points) on 16 vCPUs, summing to 74 min.", "r²SCAN DFPT permittivity and Born charges with their ground state (8 atoms, 200 k-points, further k-points of its own for the field's response): 45 s on 4 vCPUs (AMD EPYC 9R45).", "phonopy, phonon spectrum and thermal properties from given force constants (8 atoms): 3 s on 4 vCPUs (AMD EPYC).", "phonopy, phonon density of states from given force constants (8 atoms): 2 s on 4 vCPUs (AMD EPYC).", "phonopy, phonon dispersion from given force constants (8 atoms): 2 s on 4 vCPUs (AMD EPYC).", "Together these used 20 vCPU-hours."]}}